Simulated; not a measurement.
{"series": "the step X–H → bare X + H in a nearby bond (X is the site's own atom), at the dangling bonds in a stack of Al₂O₃ on Si(001)", "what_changes": "the site", "about": "These values are gathered from the members' own records, and the series may have further members that aren't given here. A pair of members is compared in the methods that have both. The methods disagree on it if two put it in opposite orders, each by more than any stated margin, and it's otherwise too close to tell if one is within that margin. Signs are counted likewise. A percentage is null where the mean size is within the margin. Agreement between methods doesn't show that they're right.", "quantities": [{"quantity": "the barrier from the start, in eV", "methods_and_checks": ["Plane-wave PAW DFT, with waves that fade out about a cutoff of 510 eV and end at 561, the one k-point (¼, ¼, ¼) and 0.01 eV of Gaussian smearing. A learned potential proposed each route, and r²SCAN and HSE06 each relaxed its ends and its elastic band, unless a member's note says otherwise. The other hybrids are single points on HSE06's path, and the other functionals on r²SCAN's. Each member has its own lowest route, so the partner atoms can differ, as well as what the series changes. A route has a start and an end. Each is this route's own local minimum, with the reactants or the products side by side, and their lowest form can lie well under it. Against 10 measured activation energies of H₂'s reaction with dangling bonds and of the H's loss, with zero-point terms, HSE06 was 0.35 eV off on average (16% of their size). That missed our marks, but beat predicting no change between like cases. The others' mean misses were: HISS 0.36 eV (17%), r²SCAN 0.39 eV (18%). At the Si and Ge of a channel, its barriers counted from H₂ in the gas were on average 0.33 eV too low (21%), and its energies to free an H atom 0.48 eV too high (18%). Some of the measured barriers count from H₂ dissolved in the oxide, which could move that first error by 0.1 eV (6%) either way. Those are all in Si, SiGe, SiC or SiO₂, and no other material's, passivant's or step's energy was checked. On Al₂O₃ on Si(001): The disorder of so small a cell leaves a built-in field of about 0.7 V/nm in the film, in HSE06, which shifts its levels with depth."], "members": [{"member": "a dangling bond on Si, backed by three Si, at H108, 0.9 Å into the Si from interface 1, the upper (001) face of Si under Al₂O₃", "note": "In HSE06 Si97 doesn't end bare, but bonded to Al127 too. In r²SCAN another route's end, with the products placed otherwise, lies 0.20 eV under this one's, so the barrier from there is that much higher.", "HSE06": 1.98, "HISS": 2.24, "r²SCAN": 1.9, "RPBE": 1.73}, {"member": "a dangling bond on Si, backed by three Si, at H126, 0.5 Å into the Si from interface 2, the lower (001) face of Si under Al₂O₃", "HSE06": 2.44, "HISS": 2.7, "r²SCAN": 2.33, "RPBE": 2.21}, {"member": "a dangling bond on Si, backed by two Si and one O, at H114, 0.6 Å into the Si from interface 1, the upper (001) face of Si under Al₂O₃", "note": "In r²SCAN the path passes a well of at least 0.24 eV, so it is more than one step, and only one of its tops was climbed.", "HSE06": 2.92, "HISS": 3.2, "r²SCAN": 2.85, "RPBE": 2.65}, {"member": "a dangling bond on Si, backed by two Si and one O, at H120, 0.6 Å into the Si from interface 2, the lower (001) face of Si under Al₂O₃", "HSE06": 2.71, "HISS": 2.97, "r²SCAN": 2.64, "RPBE": 2.51}], "agreement": {"margin": 0.05, "all methods": {"on_each_member's_sign": {"agree": 4, "disagree": 0}, "on_each_pair's_order": {"agree": 6, "disagree": 0}}, "HISS against HSE06": {"on_each_member's_sign": {"agree": 4, "disagree": 0}, "on_each_pair's_order": {"agree": 6, "disagree": 0}, "mean_difference": 0.265, "mean_absolute_difference_as_percent_of_the_mean_size": 10.5, "mean_absolute_difference_in_changes_between_members_as_percent_of_their_mean_size": 1.9}, "r²SCAN against HSE06": {"on_each_member's_sign": {"agree": 4, "disagree": 0}, "on_each_pair's_order": {"agree": 6, "disagree": 0}, "mean_difference": -0.0825, "mean_absolute_difference_as_percent_of_the_mean_size": 3.3, "mean_absolute_difference_in_changes_between_members_as_percent_of_their_mean_size": 4.2}, "RPBE against HSE06": {"on_each_member's_sign": {"agree": 4, "disagree": 0}, "on_each_pair's_order": {"agree": 6, "disagree": 0}, "mean_difference": -0.238, "mean_absolute_difference_as_percent_of_the_mean_size": 9.5, "mean_absolute_difference_in_changes_between_members_as_percent_of_their_mean_size": 7.4}}}, {"quantity": "the reverse barrier, in eV", "methods_and_checks": ["Plane-wave PAW DFT, with waves that fade out about a cutoff of 510 eV and end at 561, the one k-point (¼, ¼, ¼) and 0.01 eV of Gaussian smearing. A learned potential proposed each route, and r²SCAN and HSE06 each relaxed its ends and its elastic band, unless a member's note says otherwise. The other hybrids are single points on HSE06's path, and the other functionals on r²SCAN's. Each member has its own lowest route, so the partner atoms can differ, as well as what the series changes. A route has a start and an end. Each is this route's own local minimum, with the reactants or the products side by side, and their lowest form can lie well under it. Against 10 measured activation energies of H₂'s reaction with dangling bonds and of the H's loss, with zero-point terms, HSE06 was 0.35 eV off on average (16% of their size). That missed our marks, but beat predicting no change between like cases. The others' mean misses were: HISS 0.36 eV (17%), r²SCAN 0.39 eV (18%). At the Si and Ge of a channel, its barriers counted from H₂ in the gas were on average 0.33 eV too low (21%), and its energies to free an H atom 0.48 eV too high (18%). Some of the measured barriers count from H₂ dissolved in the oxide, which could move that first error by 0.1 eV (6%) either way. Those are all in Si, SiGe, SiC or SiO₂, and no other material's, passivant's or step's energy was checked. On Al₂O₃ on Si(001): The disorder of so small a cell leaves a built-in field of about 0.7 V/nm in the film, in HSE06, which shifts its levels with depth."], "members": [{"member": "a dangling bond on Si, backed by three Si, at H108, 0.9 Å into the Si from interface 1, the upper (001) face of Si under Al₂O₃", "note": "In HSE06 Si97 doesn't end bare, but bonded to Al127 too. In r²SCAN another route's end, with the products placed otherwise, lies 0.20 eV under this one's, so the barrier from there is that much higher.", "HSE06": 0.51, "HISS": 0.64, "r²SCAN": 0.46, "RPBE": 0.33}, {"member": "a dangling bond on Si, backed by three Si, at H126, 0.5 Å into the Si from interface 2, the lower (001) face of Si under Al₂O₃", "HSE06": 0.74, "HISS": 0.86, "r²SCAN": 0.69, "RPBE": 0.58}, {"member": "a dangling bond on Si, backed by two Si and one O, at H114, 0.6 Å into the Si from interface 1, the upper (001) face of Si under Al₂O₃", "note": "In r²SCAN the path passes a well of at least 0.24 eV, so it is more than one step, and only one of its tops was climbed.", "HSE06": 0.78, "HISS": 0.85, "r²SCAN": 0.8, "RPBE": 0.74}, {"member": "a dangling bond on Si, backed by two Si and one O, at H120, 0.6 Å into the Si from interface 2, the lower (001) face of Si under Al₂O₃", "HSE06": 0.62, "HISS": 0.73, "r²SCAN": 0.61, "RPBE": 0.52}], "agreement": {"margin": 0.05, "all methods": {"on_each_member's_sign": {"agree": 4, "disagree": 0}, "on_each_pair's_order": {"agree": 5, "disagree": 0, "too_close_to_tell": 1}}, "HISS against HSE06": {"on_each_member's_sign": {"agree": 4, "disagree": 0}, "on_each_pair's_order": {"agree": 5, "disagree": 0, "too_close_to_tell": 1}, "mean_difference": 0.107, "mean_absolute_difference_as_percent_of_the_mean_size": 16.2, "mean_absolute_difference_in_changes_between_members_as_percent_of_their_mean_size": 20.4}, "r²SCAN against HSE06": {"on_each_member's_sign": {"agree": 4, "disagree": 0}, "on_each_pair's_order": {"agree": 5, "disagree": 0, "too_close_to_tell": 1}, "mean_difference": -0.0225, "mean_absolute_difference_as_percent_of_the_mean_size": 4.9, "mean_absolute_difference_in_changes_between_members_as_percent_of_their_mean_size": 26.9}, "RPBE against HSE06": {"on_each_member's_sign": {"agree": 4, "disagree": 0}, "on_each_pair's_order": {"agree": 5, "disagree": 0, "too_close_to_tell": 1}, "mean_difference": -0.12, "mean_absolute_difference_as_percent_of_the_mean_size": 18.1, "mean_absolute_difference_in_changes_between_members_as_percent_of_their_mean_size": 51.6}}}, {"quantity": "the reaction energy, in eV", "methods_and_checks": ["Plane-wave PAW DFT, with waves that fade out about a cutoff of 510 eV and end at 561, the one k-point (¼, ¼, ¼) and 0.01 eV of Gaussian smearing. A learned potential proposed each route, and r²SCAN and HSE06 each relaxed its ends and its elastic band, unless a member's note says otherwise. The other hybrids are single points on HSE06's path, and the other functionals on r²SCAN's. Each member has its own lowest route, so the partner atoms can differ, as well as what the series changes. A route has a start and an end. Each is this route's own local minimum, with the reactants or the products side by side, and their lowest form can lie well under it. Against 10 measured activation energies of H₂'s reaction with dangling bonds and of the H's loss, with zero-point terms, HSE06 was 0.35 eV off on average (16% of their size). That missed our marks, but beat predicting no change between like cases. The others' mean misses were: HISS 0.36 eV (17%), r²SCAN 0.39 eV (18%). At the Si and Ge of a channel, its barriers counted from H₂ in the gas were on average 0.33 eV too low (21%), and its energies to free an H atom 0.48 eV too high (18%). Some of the measured barriers count from H₂ dissolved in the oxide, which could move that first error by 0.1 eV (6%) either way. Those are all in Si, SiGe, SiC or SiO₂, and no other material's, passivant's or step's energy was checked. On Al₂O₃ on Si(001): The disorder of so small a cell leaves a built-in field of about 0.7 V/nm in the film, in HSE06, which shifts its levels with depth."], "members": [{"member": "a dangling bond on Si, backed by three Si, at H108, 0.9 Å into the Si from interface 1, the upper (001) face of Si under Al₂O₃", "note": "In HSE06 Si97 doesn't end bare, but bonded to Al127 too. In r²SCAN another route's end, with the products placed otherwise, lies 0.20 eV under this one's, so the barrier from there is that much higher.", "HSE06": 1.47, "HISS": 1.6, "r²SCAN": 1.44, "RPBE": 1.4}, {"member": "a dangling bond on Si, backed by three Si, at H126, 0.5 Å into the Si from interface 2, the lower (001) face of Si under Al₂O₃", "HSE06": 1.7, "HISS": 1.84, "r²SCAN": 1.64, "RPBE": 1.64}, {"member": "a dangling bond on Si, backed by two Si and one O, at H114, 0.6 Å into the Si from interface 1, the upper (001) face of Si under Al₂O₃", "note": "In r²SCAN the path passes a well of at least 0.24 eV, so it is more than one step, and only one of its tops was climbed.", "HSE06": 2.14, "HISS": 2.35, "r²SCAN": 2.04, "RPBE": 1.91}, {"member": "a dangling bond on Si, backed by two Si and one O, at H120, 0.6 Å into the Si from interface 2, the lower (001) face of Si under Al₂O₃", "HSE06": 2.08, "HISS": 2.24, "r²SCAN": 2.03, "RPBE": 1.99}], "agreement": {"margin": 0.05, "all methods": {"on_each_member's_sign": {"agree": 4, "disagree": 0}, "on_each_pair's_order": {"agree": 5, "disagree": 1}}, "HISS against HSE06": {"on_each_member's_sign": {"agree": 4, "disagree": 0}, "on_each_pair's_order": {"agree": 6, "disagree": 0}, "mean_difference": 0.16, "mean_absolute_difference_as_percent_of_the_mean_size": 8.7, "mean_absolute_difference_in_changes_between_members_as_percent_of_their_mean_size": 10.9}, "r²SCAN against HSE06": {"on_each_member's_sign": {"agree": 4, "disagree": 0}, "on_each_pair's_order": {"agree": 5, "disagree": 0, "too_close_to_tell": 1}, "mean_difference": -0.06, "mean_absolute_difference_as_percent_of_the_mean_size": 3.2, "mean_absolute_difference_in_changes_between_members_as_percent_of_their_mean_size": 9.2}, "RPBE against HSE06": {"on_each_member's_sign": {"agree": 4, "disagree": 0}, "on_each_pair's_order": {"agree": 5, "disagree": 1}, "mean_difference": -0.113, "mean_absolute_difference_as_percent_of_the_mean_size": 6.1, "mean_absolute_difference_in_changes_between_members_as_percent_of_their_mean_size": 22.2}}}, {"quantity": "the top's height over the separated reactants, with the site neutral, any molecule in the gas and any carrier at the band edge of Si, in eV", "methods_and_checks": ["Plane-wave PAW DFT, with waves that fade out about a cutoff of 510 eV and end at 561, the one k-point (¼, ¼, ¼) and 0.01 eV of Gaussian smearing. A learned potential proposed each route, and r²SCAN and HSE06 each relaxed its ends and its elastic band, unless a member's note says otherwise. The other hybrids are single points on HSE06's path, and the other functionals on r²SCAN's. Each member has its own lowest route, so the partner atoms can differ, as well as what the series changes. A route has a start and an end. Each is this route's own local minimum, with the reactants or the products side by side, and their lowest form can lie well under it. Against 10 measured activation energies of H₂'s reaction with dangling bonds and of the H's loss, with zero-point terms, HSE06 was 0.35 eV off on average (16% of their size). That missed our marks, but beat predicting no change between like cases. The others' mean misses were: HISS 0.36 eV (17%), r²SCAN 0.39 eV (18%). At the Si and Ge of a channel, its barriers counted from H₂ in the gas were on average 0.33 eV too low (21%), and its energies to free an H atom 0.48 eV too high (18%). Some of the measured barriers count from H₂ dissolved in the oxide, which could move that first error by 0.1 eV (6%) either way. Those are all in Si, SiGe, SiC or SiO₂, and no other material's, passivant's or step's energy was checked. On Al₂O₃ on Si(001): The disorder of so small a cell leaves a built-in field of about 0.7 V/nm in the film, in HSE06, which shifts its levels with depth."], "members": [{"member": "a dangling bond on Si, backed by three Si, at H108, 0.9 Å into the Si from interface 1, the upper (001) face of Si under Al₂O₃", "note": "In HSE06 Si97 doesn't end bare, but bonded to Al127 too. In r²SCAN another route's end, with the products placed otherwise, lies 0.20 eV under this one's, so the barrier from there is that much higher.", "HSE06": 1.98, "HISS": 2.24, "r²SCAN": 1.9, "RPBE": 1.73}, {"member": "a dangling bond on Si, backed by three Si, at H126, 0.5 Å into the Si from interface 2, the lower (001) face of Si under Al₂O₃", "HSE06": 2.44, "HISS": 2.7, "r²SCAN": 2.33, "RPBE": 2.21}, {"member": "a dangling bond on Si, backed by two Si and one O, at H114, 0.6 Å into the Si from interface 1, the upper (001) face of Si under Al₂O₃", "note": "In r²SCAN the path passes a well of at least 0.24 eV, so it is more than one step, and only one of its tops was climbed.", "HSE06": 2.92, "HISS": 3.2, "r²SCAN": 2.85, "RPBE": 2.65}, {"member": "a dangling bond on Si, backed by two Si and one O, at H120, 0.6 Å into the Si from interface 2, the lower (001) face of Si under Al₂O₃", "HSE06": 2.71, "HISS": 2.96, "r²SCAN": 2.64, "RPBE": 2.5}], "agreement": {"margin": 0.05, "all methods": {"on_each_member's_sign": {"agree": 4, "disagree": 0}, "on_each_pair's_order": {"agree": 6, "disagree": 0}}, "HISS against HSE06": {"on_each_member's_sign": {"agree": 4, "disagree": 0}, "on_each_pair's_order": {"agree": 6, "disagree": 0}, "mean_difference": 0.263, "mean_absolute_difference_as_percent_of_the_mean_size": 10.4, "mean_absolute_difference_in_changes_between_members_as_percent_of_their_mean_size": 2.9}, "r²SCAN against HSE06": {"on_each_member's_sign": {"agree": 4, "disagree": 0}, "on_each_pair's_order": {"agree": 6, "disagree": 0}, "mean_difference": -0.0825, "mean_absolute_difference_as_percent_of_the_mean_size": 3.3, "mean_absolute_difference_in_changes_between_members_as_percent_of_their_mean_size": 4.2}, "RPBE against HSE06": {"on_each_member's_sign": {"agree": 4, "disagree": 0}, "on_each_pair's_order": {"agree": 6, "disagree": 0}, "mean_difference": -0.24, "mean_absolute_difference_as_percent_of_the_mean_size": 9.6, "mean_absolute_difference_in_changes_between_members_as_percent_of_their_mean_size": 6.5}}}]}